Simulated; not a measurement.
{"formula": "C17H18N2O", "space_group": "P2_1", "property": "relaxed structure and formation energy", "method": {"name": "r²SCAN+rVV10", "program": "dft", "known_error": "On molecular and organic crystals with hydrogen in our tests, none with a Hubbard U, it put 14 formation energies 0.1 eV per atom below their measured enthalpies, and made volumes 5% too small, on average. Its competing phases and elements may have used any of our builds. Put on one zero, their energies agreed within 0.13 meV per atom in nine of ten, but about one magnetic run in fifty ended in another state."}, "notes": ["The hull is built from a list of measured and predicted phases of these elements, in the same method. Most of those were relaxed by a learned potential and then loosely by DFT, which in a few left the potential's cell as it was.", "The formation energy leaves out zero-point energy, which matters with so much hydrogen, and in our tests those of compounds rich in N–H bonds lay 0.06 to 0.19 eV per atom below their measured enthalpies.", "The cohesive energy is relative to free atoms, and not to free molecules.", "An organic compound can lie far above the hull and still keep, since its bonds change only over high barriers.", "The groups are judged by their atoms' distances, and leave out bonds to metals.", "A label such as C1 counts that element's sites, in the structure's order.", "The formation energy is relative to graphite, H₂ molecules, O₂ molecules and N₂ molecules.", "Our list of phases has no other structure of this formula, so none was compared.", "In a crystal of molecules, the gap in r²SCAN+rVV10 was typically 35 to 45% narrower than by G₀W₀ in our tests."], "structure": {"cell": {"a": 8.869, "b": 8.351, "c": 9.739, "beta": 112.91}, "sites": [["C", "2a", 0.0109, 0, 0.3199], ["C", "2a", 0.0773, 0.0845, 0.9951], ["C", "2a", 0.1107, 0.047, 0.483], ["C", "2a", 0.1488, 0.5863, 0.7537], ["C", "2a", 0.1506, 0.7509, 0.779], ["C", "2a", 0.2681, 0.6858, 0.4406], ["C", "2a", 0.2665, 0.5208, 0.4181], ["C", "2a", 0.288, 0.9719, 0.3536], ["C", "2a", 0.292, 0.0356, 0.5022], ["C", "2a", 0.2964, 0.7916, 0.342], ["C", "2a", 0.291, 0.4581, 0.2961], ["C", "2a", 0.2967, 0.5044, 0.7952], ["C", "2a", 0.2979, 0.8329, 0.8423], ["C", "2a", 0.3197, 0.5626, 0.1976], ["C", "2a", 0.3241, 0.7265, 0.2214], ["C", "2a", 0.4441, 0.5865, 0.8595], ["C", "2a", 0.4455, 0.7504, 0.8833], ["H", "2a", 0.0055, 0.8839, 0.0725], ["H", "2a", 0.014, 0.3701, 0.6874], ["H", "2a", 0.0175, 0.0284, 0.8848], ["H", "2a", 0.0345, 0.8131, 0.7486], ["H", "2a", 0.0792, 0.1689, 0.5028], ["H", "2a", 0.0821, 0.9684, 0.559], ["H", "2a", 0.2482, 0.7307, 0.5367], ["H", "2a", 0.2455, 0.4413, 0.497], ["H", "2a", 0.2845, 0.3301, 0.2756], ["H", "2a", 0.2961, 0.3757, 0.7783], ["H", "2a", 0.2981, 0.9614, 0.8593], ["H", "2a", 0.3494, 0.1535, 0.523], ["H", "2a", 0.3367, 0.5173, 0.1004], ["H", "2a", 0.3473, 0.8053, 0.1434], ["H", "2a", 0.3646, 0.9595, 0.5951], ["H", "2a", 0.3829, 0.0265, 0.3235], ["H", "2a", 0.4383, 0.3114, 0.0661], ["H", "2a", 0.4407, 0.0231, 0.1078], ["O", "2a", 0.1419, 0.2175, 0.0119], ["N", "2a", 0.0707, 0.9887, 0.1029], ["N", "2a", 0.127, 0.0393, 0.2508]], "relaxed_in": "r²SCAN+rVV10", "before_relaxation": {"source": "a measured one from the Crystallography Open Database", "space_group": "P2_1", "cell": {"a": 9.011, "b": 8.415, "c": 9.891, "beta": 113.5}, "sites": [["C", "2a", 0.0104, 0, 0.3194], ["C", "2a", 0.0747, 0.0812, 0.9994], ["C", "2a", 0.1108, 0.0457, 0.4797], ["C", "2a", 0.1475, 0.586, 0.7535], ["C", "2a", 0.1497, 0.7496, 0.7795], ["C", "2a", 0.264, 0.6858, 0.4356], ["C", "2a", 0.2656, 0.523, 0.4144], ["C", "2a", 0.2825, 0.9708, 0.3522], ["C", "2a", 0.2889, 0.0336, 0.4994], ["C", "2a", 0.2918, 0.7916, 0.3401], ["C", "2a", 0.2932, 0.461, 0.2969], ["C", "2a", 0.2926, 0.5062, 0.7934], ["C", "2a", 0.2945, 0.8298, 0.8417], ["C", "2a", 0.3224, 0.565, 0.2015], ["C", "2a", 0.3232, 0.7276, 0.224], ["C", "2a", 0.4377, 0.587, 0.8563], ["C", "2a", 0.4395, 0.7492, 0.8808], ["H", "2a", 0.008, 0.8987, 0.079], ["H", "2a", 0.0097, 0.3828, 0.6872], ["H", "2a", 0.021, 0.0347, 0.904], ["H", "2a", 0.0507, 0.8057, 0.754], ["H", "2a", 0.085, 0.1552, 0.4997], ["H", "2a", 0.089, 0.9721, 0.5477], ["H", "2a", 0.2436, 0.7257, 0.5165], ["H", "2a", 0.2475, 0.453, 0.4816], ["H", "2a", 0.2921, 0.3494, 0.2819], ["H", "2a", 0.2927, 0.3949, 0.7775], ["H", "2a", 0.2948, 0.9411, 0.858], ["H", "2a", 0.3418, 0.1391, 0.5216], ["H", "2a", 0.3419, 0.5246, 0.1204], ["H", "2a", 0.3457, 0.7971, 0.1588], ["H", "2a", 0.3495, 0.9597, 0.5805], ["H", "2a", 0.3714, 0.0208, 0.3308], ["H", "2a", 0.4607, 0.3046, 0.0761], ["H", "2a", 0.4632, 0.0309, 0.117], ["O", "2a", 0.1374, 0.2125, 0.0155], ["N", "2a", 0.0676, 0.9871, 0.1053], ["N", "2a", 0.1245, 0.0391, 0.2512]]}}, "values": {"formation_energy_eV_per_atom": -0.067, "energy_above_hull_meV_per_atom": 181, "cohesive_energy_eV_per_atom": 4.95, "band_gap_eV": 4.02, "gap_is_direct": true, "least_direct_gap_eV": 4.02, "density_g_per_cm3": 1.33, "volume_Å3_per_atom": 8.74, "magnetic_order": "none", "covalent_groups_of_non_metals_per_formula_unit": {"C17H18N2O": 1}, "dimensions_of_bonding": 0, "is_polar": true, "nearest_neighbours_Å": {"H–N": 1.03, "C–H": 1.08, "C–O": 1.23, "C–C": 1.39, "N–N": 1.39}, "neighbours": {"C1 and C8": "1 H at 1.09 to 1.10 Å, 1 N at 1.47 to 1.50 Å and 2 C at 1.50 to 1.54 Å", "C2": "1 H at 1.10 Å, 1 O at 1.23 Å and 1 N at 1.34 Å (O–C–N 127°)", "C3 and C9": "2 H at 1.09 Å (107° apart) and 2 C at 1.53 to 1.55 Å (C–C–C 105°)", "C4 and C10": "3 C at 1.39 to 1.51 Å", "C5, C6, C7, C11, C12, C13, C14, C15, C16 and C17": "1 H at 1.08 to 1.09 Å and 2 C at 1.39 to 1.40 Å (C–C–C 119 to 121°)", "H1": "1 N at 1.03 Å, facing 1 O at 1.86 Å (N–H···O 169°)", "H2, H3, H4, H5, H6, H7, H8, H9, H10, H11, H12, H13, H14, H15, H16, H17 and H18": "1 C at 1.08 to 1.10 Å", "O": "1 C at 1.23 Å", "N1": "1 H at 1.03 Å, 1 C at 1.34 Å and 1 N at 1.39 Å (C–N–N 121°)", "N2": "1 N at 1.39 Å and 2 C at 1.47 and 1.50 Å"}, "lowest_mixture_of_other_formulas": [{"formula": "C", "share_of_atoms": 0.382}, {"formula": "CH4", "space_group": "I-43m", "share_of_atoms": 0.329, "formation_energy_eV_per_atom": -0.258, "structure_is_from": "the Materials Project"}, {"formula": "NH3·H2O", "space_group": "Pbca", "share_of_atoms": 0.184, "formation_energy_eV_per_atom": -0.675}, {"formula": "NH3", "space_group": "P2_13", "share_of_atoms": 0.105, "formation_energy_eV_per_atom": -0.365, "structure_is_from": "the Materials Project"}], "energy_above_that_mixture_meV_per_atom": 181}, "measured": ["Measured at 173 K: a = 9.011 Å, b = 8.415 Å, c = 9.891 Å and β = 113.50° (Espina et al., Organometallics, 2015; COD 4085633). The relaxed volume is 3.4% smaller. In the measured cell, the relaxed fractional coordinates put every atom but H within 0.08 Å of its measured place, and every H within 0.20 Å. A measured place of H is often rough, above all where it was found with X-rays, which hardly see H and put it too near the atom that it is bonded to."], "notes_on_the_results": {"notes": ["DFT reaches this structure both by itself and after a learned potential has taken the relaxation's first steps. No distortion of lower symmetry was looked for, except any that an order of spins or orbitals brings, so the crystal may be unstable against one.", "The strongest bonds, judged by their lengths, form separate C₁₇H₁₈ON₂ groups, and the shortest contact between those is H–O at 1.86 Å. Between atoms other than H it is O–N at 2.88 Å.", "No moments survive from a start with parallel spins.", "The band gap is direct, at the zone-boundary point k = (0.5, 0, 0). The valence bands are as high at Γ, to within 0.01 eV. Here k is in the reciprocal axes of the conventional cell."]}, "run_times": {"relaxation_and_ground_state": ["The learned potential PET-MAD, first guess at the structure, which DFT may not use (76 atoms): 54 s on 4 vCPUs (AMD EPYC).", "r²SCAN+rVV10 single point, 2 runs (76 atoms, 16 k-points, spin-polarised): 16 to 26 s each on 16 vCPUs.", "r²SCAN+rVV10 relaxation, 3 runs (76 atoms): from 44 s (16 k-points, 14 steps) to 57 s (12 k-points, 15 steps) on 16 vCPUs, summing to 2.5 min.", "r²SCAN+rVV10 single point with band energies, 3 runs (76 atoms, 16 k-points): from 21 s (bands at 35 k-points) to 54 s (bands at 58 k-points) on 16 vCPUs, summing to 2.1 min.", "Together these used 88 vCPU-minutes."]}}